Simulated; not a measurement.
{"formula": "NaLiCo2Cl6", "space_group": "C2/c", "property": "magnetic ground state among collinear orders", "method": {"name": "r²SCAN+U+rVV10 (U = 2.3 eV on Co)", "program": "dft", "known_error": "On oxides and halides with a U in our tests, it told rightly whether a magnet has a net moment or is an antiferromagnet in 158 of 184, missed measured ordered moments by 0.3 μB on average, and gave an order to 10 of 11 that really have none. Its competing phases and elements may have used any of our builds. Put on one zero, their energies agreed within 0.13 meV per atom in nine of ten, but about one magnetic run in fifty ended in another state."}, "notes": ["The moments are spins alone, and a site's is that within a sphere whose radius is about 0.4 of its atom's shortest bond.", "A label such as Cl1 counts that element's sites, in the structure's order.", "In our tests on five chlorides and bromides, the gap in r²SCAN with a U was up to 1.5 eV too narrow."], "caution": "Some of these results are doubtful; see the notes after them.", "values": {"magnetic_order": "antiferromagnetic", "kind_of_order_is_decided_in_this_method": true, "net_moment_μB_per_formula_unit": 0.0, "site_moments_μB": {"Co": [2.58, -2.58], "Cl1": [0.04, -0.04], "Cl2": [0.05, -0.05]}, "list_of_orders": [{"order": "the ground state's order (spins opposed in all of the Co–Co pairs at 3.82 Å, all at 4.61 Å and none at 4.71 Å)", "energy_meV_per_magnetic_atom": -8.7}, {"order": "spins opposed in all of the Co–Co pairs at 3.82 Å, none at 4.61 Å and all at 4.71 Å", "energy_meV_per_magnetic_atom": -8.6}, {"order": "spins opposed in all of the Co–Co pairs at 3.82 Å, all at 4.61 Å and all at 4.71 Å", "energy_meV_per_magnetic_atom": -8.4}, {"order": "spins opposed in all of the Co–Co pairs at 3.82 Å, none at 4.61 Å and none at 4.71 Å", "energy_meV_per_magnetic_atom": -8.0}, {"order": "parallel spins", "energy_meV_per_magnetic_atom": 0}]}, "structure": {"cell": {"a": 12.255, "b": 11.476, "c": 6.512, "beta": 100.47}, "sites": [["Na", "4e", 0, 0.093, 0.25], ["Li", "4e", 0, 0.7391, 0.25], ["Co", "8f", 0.1907, 0.4129, 0.2896], ["Cl", "8f", 0.1215, 0.0938, 0.642], ["Cl", "8f", 0.1199, 0.259, 0.0991], ["Cl", "8f", 0.1306, 0.4191, 0.6084]], "relaxed_in": "r²SCAN+U+rVV10 (U = 2.3 eV on Co)", "starting_structure": "a calculated one from the Alexandria database"}, "ground_state": {"method": "r²SCAN+U+rVV10", "program": "dft", "energy_above_hull_meV_per_atom": 51}, "notes_on_the_results": {"notes": ["By their coarse meshes of k-points, the list's energies can be several meV off.", "The crystal's relaxation moved far from the starting structure.", "Spins are opposed in all of the Co–Co pairs at 3.82 Å and in all at 4.61 Å. The spins form (110) layers 1.4 to 3.7 Å apart, two up and two down.", "This is the lowest state found from 16 collinear starts. The list's distances and energies, per Co, are from rougher runs with fewer k-points, on the structure relaxed from parallel spins. With the full k-points, and relaxed only where that promised a gain, this state lies 8.7 meV per Co below parallel spins. Relaxing this order promised next to no gain, so its structure is the one to which the parallel start relaxed. The list leaves out further states, from −4.5 up.", "The electrons with a U may settle in several states, and this is the lowest that a search found in this cell."]}}